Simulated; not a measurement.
{"formula": "Ag2TiTeO6", "space_group": "R3", "property": "Seebeck coefficient against doping and temperature", "of": {"carriers": "electrons"}, "method": {"name": "Boltzmann equation at a constant relaxation time, on r²SCAN's bands with spin–orbit coupling", "program": "The DFT code and BoltzTraP2 26.3.1", "known_error": "In our only tests with gaps over 1 eV in r²SCAN, on three oxides and TiCoSb, whose gaps reach 2.2 eV, it fell short of all 14 measured coefficients, typically by a third."}, "notes": ["BoltzTraP2 interpolated the bands from 245 k-points that symmetry leaves distinct, and misses further points near the edges by about 1 meV.", "Each mass is that of one parabolic band with as many electrons and the same conductivity or Seebeck coefficient. Those are of the electrons alone, and count the undoped crystal's own among them.", "While one sign of carrier conducts, the coefficient depends on how the relaxation time changes with energy, and not on its length. The second set of values has scattering in proportion to the density of states, which in doped crystals missed measurements by more, nearly always falling short, and sometimes had the wrong sign.", "Doping only moves the Fermi level in the static crystal's bands, which is crude at 10²¹ per cm³. Phonon drag and polarons are left out, and whether the crystal can be so doped or so heated isn't calculated.", "The remaining notes are on the crystal's structure and ground state.", "r²SCAN puts Cu's and Ag's filled d levels too high, so such a compound's gap is typically 0.8 to 1.5 eV too narrow, and can close."], "caution": "Some of these results are doubtful; see the notes after them.", "structure": {"cell": {"a": 5.242, "c": 16.59}, "sites": [["Ag", "3a", 0, 0, 0], ["Ag", "3a", 0, 0, 0.2819], ["Ti", "3a", 0, 0, 0.4804], ["Te", "3a", 0, 0, 0.7997], ["O", "9b", 0.0032, 0.3928, 0.0721], ["O", "9b", 0.0588, 0.7121, 0.5368]], "relaxed_in": "r²SCAN", "starting_structure": "a calculated one, made by putting other elements into a structure from the Materials Project or the Crystallography Open Database and relaxing it with the learned potential PET-OMat"}, "values": {"net_doping_per_cm3": [1e+18, 1e+19, 1e+20, 1e+21], "seebeck_coefficient_microvolt_per_K": {"300 K": [-412, -222, -83, -23], "600 K": [-520, -325, -157, -46], "900 K": [-582, -392, -209, -66]}, "seebeck_coefficient_with_scattering_by_density_of_states_microvolt_per_K": {"300 K": [-353, -167, -33, -14], "600 K": [-444, -250, -81, -25], "900 K": [-502, -308, -128, -33]}, "seebeck_coefficient_by_axis_microvolt_per_K": {"a": {"300 K": [-415, -225, -87, -24], "600 K": [-526, -331, -163, -47], "900 K": [-592, -399, -216, -68]}, "c": {"300 K": [-396, -205, -52, 24], "600 K": [-475, -279, -96, 41], "900 K": [-492, -321, -130, 42]}}, "conductivity_over_relaxation_time_1e18_per_ohm_m_s": {"300 K": [0.056, 0.55, 4.9, 32], "600 K": [0.05, 0.49, 4.5, 31], "900 K": [0.045, 0.44, 4.1, 29]}, "conductivity_over_relaxation_time_by_axis_1e18_per_ohm_m_s": {"a": {"300 K": [0.071, 0.7, 6.5, 47], "600 K": [0.066, 0.65, 6.1, 45], "900 K": [0.061, 0.6, 5.7, 43]}, "c": {"300 K": [0.025, 0.24, 1.6, 1.6], "600 K": [0.018, 0.17, 1.3, 1.6], "900 K": [0.013, 0.12, 0.91, 1.6]}}, "undoped_seebeck_coefficient_microvolt_per_K": {"900 K": -580}, "undoped_seebeck_coefficient_with_scattering_by_density_of_states_microvolt_per_K": {"900 K": -664}, "undoped_seebeck_coefficient_by_axis_microvolt_per_K": {"a": {"900 K": -678}, "c": {"900 K": 14}}, "undoped_conductivity_over_relaxation_time_1e18_per_ohm_m_s": {"900 K": 0.0073}, "undoped_conductivity_over_relaxation_time_by_axis_1e18_per_ohm_m_s": {"a": {"900 K": 0.0094}, "c": {"900 K": 0.0031}}, "undoped_carriers_of_each_sign_per_cm3": {"900 K": 1.5e+17}, "fermi_level_above_the_conduction_band_bottom_eV": {"300 K": [-0.06, 0.01, 0.13, 0.41], "600 K": [-0.18, -0.05, 0.1, 0.4], "900 K": [-0.32, -0.14, 0.06, 0.39]}, "conductivity_mass_in_electron_masses": {"300 K": [0.5, 0.51, 0.58, 0.89], "600 K": [0.56, 0.57, 0.62, 0.91], "900 K": [0.64, 0.64, 0.69, 0.96]}, "seebeck_mass_in_electron_masses": {"300 K": [0.53, 0.54, 0.62, 0.77], "600 K": [0.61, 0.62, 0.7, 0.77], "900 K": [0.7, 0.7, 0.75, 0.75]}, "highest_power_factor_over_relaxation_time_1e10_W_per_m_K2_s": {"300 K": 4.1, "600 K": 12, "900 K": 21}, "doping_at_that_power_factor_per_cm3": {"300 K": 3e+20, "600 K": 3e+20, "900 K": 3e+20}, "seebeck_coefficient_at_that_power_factor_microvolt_per_K": {"300 K": -55, "600 K": -106, "900 K": -141}, "with_a_coefficient_of_at_least_100_microvolt_per_K": {"highest_power_factor_over_relaxation_time_1e10_W_per_m_K2_s": {"300 K": 3.4}, "doping_at_that_power_factor_per_cm3": {"300 K": 5e+19}, "seebeck_coefficient_at_that_power_factor_microvolt_per_K": {"300 K": -116}}, "gap_of_these_bands_eV": 1.27}, "ground_state": {"method": "r²SCAN", "program": "dft", "energy_above_hull_meV_per_atom": 0, "magnetic_order": "none"}, "notes_on_the_results": {"notes": ["The bands have a gap of 1.27 eV, against a gap of 1.31 eV without spin–orbit coupling.", "Within 0.3 eV of their bottom, the conduction bands have minima at Γ (one valley).", "The undoped values hang on the gap, and the coefficient above all on the assumption that electrons and holes have the same relaxation time. At 300 and 600 K the gap is too wide for the sums to give them.", "The values without an axis are for grains of all orientations side by side. It can conduct under 5% as well along c as it does at best, so the coefficient there is of little use, and a few carriers of the other sign can set it.", "The highest power factor is sought among the dopings of 10¹⁷ to 10²¹ per cm³ that give the coefficient the carriers' own sign, and leave the Fermi level within 0.5 eV of the gap. At 300 K its coefficient is under 100 μV/K in size, so the carriers' own conduction of heat would leave a poor thermoelectric."]}, "run_times": {"this_property": ["r²SCAN+SOC single point with band energies, 3 runs (10 atoms, 81 k-points): from 10 s (bands at 19 k-points) to 34 s (bands at 202 k-points) on 16 vCPUs (AMD EPYC), summing to 55 s.", "BoltzTraP2, band interpolation and Boltzmann transport (10 atoms, 16 bands, 245 irreducible k-points): 12 s on 4 vCPUs (Intel Xeon).", "BoltzTraP2, band interpolation and search for valleys (10 atoms, 16 bands, 245 irreducible k-points): 4 s on 4 vCPUs (Intel Xeon).", "Together these used 16 vCPU-minutes."]}}